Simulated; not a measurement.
{"formula": "Sr3Rh4Zn2", "space_group": "C2/m", "property": "magnetic moments under pressure", "method": {"name": "r²SCAN, from cells of slightly less and more volume with the shape and atoms relaxed, at 0 K", "program": "dft", "known_error": "In our tests of r²SCAN on three strongly magnetic metals, the net moment's fall with pressure was within 12% of the measured one in two of them, but three times too small in YFe₂, and in 29 crystals whose d ln m/d ln V was 1 or more, another meta-GGA found no magnetic order in half, and typically differed by a factor of two in the rest."}, "caution": "The crystal's structure or ground state is in some doubt; see the notes after the results.", "structure": {"cell": {"a": 10.973, "b": 4.343, "c": 8.516, "beta": 100.73}, "sites": [["Sr", "2a", 0, 0, 0], ["Sr", "4i", 0.3716, 0, 0.6234], ["Rh", "4i", 0.0818, 0, 0.6343], ["Rh", "4i", 0.2463, 0, 0.9222], ["Zn", "4i", 0.3338, 0, 0.2251]], "relaxed_in": "r²SCAN", "starting_structure": "a guess, made by putting other elements into another crystal's structure, and relaxing or resizing it with learned potentials"}, "values": {"log_moment_slope_with_log_volume": 6.51, "hydrostatic_bulk_modulus_GPa": 72.4}, "ground_state": {"method": "r²SCAN", "program": "dft", "energy_above_hull_meV_per_atom": 4, "magnetic_order": "ferromagnetic", "kind_of_order_is_decided_in_this_method": false}, "notes_on_the_results": {"notes": ["With 2% less and more volume (steps of 0.02 in ln V), and the shape and atoms relaxed, in the same magnetic order, the pressure changes by +1.51 and −1.39 GPa, which is a bulk modulus of 72.4 GPa. Each 1% of volume changes a by 0.47%, b by 0.26% and c by 0.30%, and the angles too.", "The integral of the spin density's size, which is 0.06 μB per atom, changes by −12.04% when squeezed and by +14.00% when stretched, so d ln m/d ln V is 6.51. The net moment changes by −0.037 and +0.043 μB per formula unit.", "The remaining notes are on the crystal's structure and ground state.", "The magnetic order is undecided, since the lowest states are too close to rank with confidence. DFT often gives a metal weak moments that the real one lacks, so this one's may not be real."]}, "run_times": {"this_property": ["r²SCAN relaxation in a fixed cell, 7 runs (9 atoms, 480 k-points, spin-polarised): from 31 s (2 steps) to 62 s (4 steps) on 16 vCPUs (AMD EPYC), summing to 5.9 min."]}}